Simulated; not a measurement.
{"formula": "LaSc5", "space_group": "Cm", "property": "magnetic ground state among collinear orders", "method": {"name": "r²SCAN", "program": "dft", "known_error": "On metals with no moment on V to Ni or in an f shell in our tests, it told rightly whether a magnet has a net moment or is an antiferromagnet in 4 of 7, gave moments to 7 of 18 that have no magnetic order, and made weak magnets' moments several times too large. Its competing phases and elements may have used any of our builds. Put on one zero, their energies agreed within 0.13 meV per atom in nine of ten, but about one magnetic run in fifty ended in another state."}, "notes": ["The moments are spins alone, and a site's is that within a sphere whose radius is about 0.4 of its atom's shortest bond.", "A label such as Sc1 counts that element's sites, in the structure's order.", "r²SCAN can give a metal moments that are too large, or that the real one lacks, and can choose the wrong order."], "caution": "Some of these results are doubtful; see the notes after them.", "structure": {"cell": {"a": 12.247, "b": 3.402, "c": 7.978, "beta": 103.98}, "sites": [["La", "2a", 0, 0, 0], ["Sc", "2a", 0.0579, 0, 0.5931], ["Sc", "2a", 0.3289, 0, 0.6471], ["Sc", "2a", 0.3835, 0, 0.2775], ["Sc", "2a", 0.675, 0, 0.333], ["Sc", "2a", 0.7256, 0, 0.9251]], "relaxed_in": "r²SCAN", "starting_structure": "a calculated one from the Alexandria database"}, "values": {"magnetic_order": "antiferromagnetic", "kind_of_order_is_decided_in_this_method": true, "net_moment_μB_per_formula_unit": 0.0, "site_moments_μB": {"La": [0.17, -0.17], "Sc1": [0.41, -0.41], "Sc2": [0.11, -0.11], "Sc3": [0.16, -0.16], "Sc4": [0.08, -0.08], "Sc5": [0.22, -0.22]}, "list_of_orders": [{"order": "the ground state's order (spins opposed in all of the La–Sc3 pairs at 3.38 Å and all of the Sc1–Sc3 pairs at 5.20 Å)", "energy_meV_per_magnetic_atom": -8.3}, {"order": "spins opposed in all of the Sc1–Sc2 pairs at 3.23 Å, none of the Sc2–Sc3 pairs at 4.90 Å and all of the Sc1–Sc3 pairs at 5.20 Å (0.1 μB on La)", "energy_meV_per_magnetic_atom": -5.8}, {"order": "spins opposed in none of the Sc1–Sc2 pairs at 3.23 Å, all of the Sc2–Sc3 pairs at 4.90 Å and none of the Sc1–Sc3 pairs at 5.20 Å (no moment on La)", "energy_meV_per_magnetic_atom": -3.4}, {"order": "parallel spins (no moment on La)", "energy_meV_per_magnetic_atom": 0}]}, "ground_state": {"method": "r²SCAN", "program": "dft", "energy_above_hull_meV_per_atom": 65}, "notes_on_the_results": {"notes": ["By their coarse meshes of k-points, the list's energies can be several meV off.", "Spins are parallel out to 3.40 Å, and opposed in all of the Sc1–Sc5 pairs at 5.36 Å and in 1/3 at 5.88 Å. That leaves out the Sc atoms with smaller moments. The spins form (100) layers 2.0 to 3.9 Å apart, two up and two down.", "This is the lowest state found from 25 collinear starts. The list's distances and energies, per magnetic atom, are from rougher runs with fewer k-points, on the structure relaxed from parallel spins. With the two compared states relaxed and with the full k-points, this state lies 9.9 meV per magnetic atom below parallel spins. The list leaves out further states, from −0.5 up. The atoms that count as magnetic here are 2/5 of the Sc."]}}